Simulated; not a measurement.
{"formula": "Ag5F6", "space_group": "C2/m", "property": "plasma frequency and Fermi velocity", "method": {"name": "r²SCAN", "program": "The DFT code and BoltzTraP2 26.3.1", "known_error": "In our tests on 28 metals, its plasma frequencies missed the measured ones by 13% in the median and were mostly too high, most of all in the magnets Fe and FeSn, at 1.7 and 2.6 times the measured."}, "notes": ["BoltzTraP2 interpolated the bands from 953 irreducible k-points. The sums over the Fermi surface are at 300 K, without spin–orbit coupling. The plasma frequency is Drude's, unscreened. All electrons are taken to have one mean free path λ, which isn't calculated. Correlations that make electrons heavier are left out."], "caution": "The crystal's structure or ground state is in some doubt; see the notes after the results.", "structure": {"cell": {"a": 6.484, "b": 9.866, "c": 5.71, "beta": 114.61}, "sites": [["Ag", "2a", 0, 0, 0], ["Ag", "4g", 0, 0.3505, 0], ["Ag", "4h", 0, 0.185, 0.5], ["F", "4i", 0.2138, 0, 0.7185], ["F", "8j", 0.255, 0.3366, 0.7699]], "relaxed_in": "r²SCAN", "starting_structure": "a calculated one from the Open Quantum Materials Database"}, "values": {"plasma_frequency_eV": 1.72, "rms_fermi_velocity_1e5_m_per_s": 2.4, "resistivity_times_mean_free_path_1e-16_ohm_m2": 41.3, "lowest_plasma_frequency_eV": 0.25, "highest_plasma_frequency_eV": 2.56, "resistivity_times_mean_free_path_along_best_axis_1e-16_ohm_m2": 18.8, "resistivity_times_mean_free_path_along_worst_axis_1e-16_ohm_m2": null}, "ground_state": {"method": "r²SCAN", "program": "dft", "energy_above_hull_meV_per_atom": 35, "magnetic_order": "none"}, "notes_on_the_results": {"notes": ["The plasma frequency is 2.56 eV along [101], 1.49 along b and 0.25 at 8° from [10−1], with a root mean square of 1.72. On their own k-mesh, these sums have 0.30 states per eV and atom at the Fermi level.", "The resistivity times λ is 18.8 × 10⁻¹⁶ Ω m² along [101], 52.3 along b and 1900 at 8° from [10−1], with a harmonic mean of 41.3. A product of over 999 isn't given as a value, since it is only rough, and the k-mesh's noise can make it far too low.", "The remaining notes are on the crystal's structure and ground state.", "By the formula's charges, there are holes on its Ag or its anions, which r²SCAN may spread too far. So the real crystal may have moments or a gap, as most other salts with such holes do in our calculations."]}, "run_times": {"this_property": ["r²SCAN single point with band energies, 5 runs (11 atoms, 270 k-points): from 10 s (bands at 150 k-points) to 20 s (bands at 953 k-points) on 16 vCPUs (AMD EPYC), summing to 78 s.", "BoltzTraP2, band interpolation and Boltzmann transport, 3 runs (11 atoms, 4 bands): from 5 s (150 irreducible k-points) to 8 s (953 irreducible k-points) on 4 vCPUs (AMD EPYC), summing to 18 s.", "Together these used 22 vCPU-minutes."]}}